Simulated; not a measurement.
{"formula": "Ba2InO3Cl", "space_group": "P4/nmm", "property": "Seebeck coefficient against doping and temperature", "of": {"carriers": "holes"}, "method": {"name": "Boltzmann equation at a constant relaxation time, on r²SCAN's bands with spin–orbit coupling", "program": "The DFT code and BoltzTraP2 26.3.1", "known_error": "In our only tests with gaps over 1 eV in r²SCAN, on three oxides and TiCoSb, whose gaps reach 2.2 eV, it fell short of all 14 measured coefficients, typically by a third. Our checks add no k-points between the lines that a note describes, so a value can occasionally be off by several times what they show, above all where many bands cross near an edge, as in a supercell."}, "notes": ["Each mass is that of one parabolic band with as many holes and the same conductivity or Seebeck coefficient.", "While one sign of carrier conducts, the coefficient depends on how the relaxation time changes with energy, and not on its length. The second set of values has scattering in proportion to the density of states, which in doped crystals missed measurements by more, nearly always falling short, and sometimes had the wrong sign.", "The highest power factor is sought among the dopings of 10¹⁷ to 10²¹ per cm³ that give the coefficient the carriers' own sign, and leave the Fermi level within 0.5 eV of the gap.", "Doping only moves the Fermi level in the static crystal's bands, which is crude at 10²¹ per cm³. Phonon drag and polarons are left out, and whether the crystal can be so doped or so heated isn't calculated.", "The remaining notes are on the crystal's structure and ground state.", "The gap in r²SCAN is typically 20 to 30% too narrow, by our tests."], "caution": "Some of these results are doubtful; see the notes after them.", "structure": {"origin_choice": 2, "cell": {"a": 4.238, "c": 15.067}, "sites": [["Ba", "2c", 0.25, 0.25, 0.0946], ["Ba", "2c", 0.25, 0.25, 0.3511], ["In", "2c", 0.25, 0.25, 0.7868], ["O", "2c", 0.25, 0.25, 0.9255], ["O", "4f", 0.75, 0.25, 0.237], ["Cl", "2c", 0.25, 0.25, 0.5751]], "relaxed_in": "r²SCAN", "starting_structure": "a calculated one from the Materials Project"}, "values": {"net_doping_per_cm3": [1e+18, 1e+19, 1e+20, 1e+21], "seebeck_coefficient_microvolt_per_K": {"300 K": [553, 354, 157, 28], "600 K": [614, 416, 219, 69], "900 K": [664, 466, 270, 114]}, "seebeck_coefficient_with_scattering_by_density_of_states_microvolt_per_K": {"300 K": [546, 347, 148, -3], "600 K": [594, 395, 195, 9], "900 K": [625, 426, 228, 36]}, "seebeck_coefficient_by_axis_microvolt_per_K": {"a": {"300 K": [553, 354, 157, 28], "600 K": [614, 416, 219, 69], "900 K": [664, 466, 270, 114]}, "c": {"300 K": [null, null, null, 171], "600 K": [null, null, null, null], "900 K": [null, null, null, null]}}, "conductivity_over_relaxation_time_1e18_per_ohm_m_s": {"300 K": [0.03, 0.3, 3.0, 20], "600 K": [0.027, 0.27, 2.6, 19], "900 K": [0.023, 0.23, 2.3, 17]}, "conductivity_over_relaxation_time_by_axis_1e18_per_ohm_m_s": {"a": {"300 K": [0.045, 0.45, 4.4, 30], "600 K": [0.041, 0.41, 4.0, 28], "900 K": [0.035, 0.35, 3.4, 25]}, "c": {"300 K": [null, null, null, 0.00055], "600 K": [null, null, null, null], "900 K": [null, null, null, null]}}, "fermi_level_below_the_valence_band_top_eV": {"300 K": [-0.12, -0.05, 0.02, 0.24], "600 K": [-0.27, -0.15, -0.02, 0.22], "900 K": [-0.45, -0.27, -0.08, 0.18]}, "conductivity_mass_in_electron_masses": {"300 K": [0.93, 0.93, 0.95, 1.4], "600 K": [1.0, 1.0, 1.1, 1.5], "900 K": [1.2, 1.2, 1.3, 1.7]}, "seebeck_mass_in_electron_masses": {"300 K": [1.6, 1.6, 1.4, 0.94], "600 K": [1.3, 1.3, 1.2, 1.2], "900 K": [1.3, 1.3, 1.2, 1.4]}, "highest_power_factor_over_relaxation_time_1e10_W_per_m_K2_s": {"300 K": 7.4, "600 K": 13, "900 K": 22}, "doping_at_that_power_factor_per_cm3": {"300 K": 8e+19, "600 K": 2e+20, "900 K": 5e+20}, "seebeck_coefficient_at_that_power_factor_microvolt_per_K": {"300 K": 173, "600 K": 171, "900 K": 154}, "gap_of_these_bands_eV": 2.65}, "ground_state": {"method": "r²SCAN", "program": "dft", "energy_above_hull_meV_per_atom": 0, "magnetic_order": "none"}, "notes_on_the_results": {"notes": ["The bands have a gap of 2.65 eV, against a gap of 2.65 eV without spin–orbit coupling.", "The sums count the calculated bands' states within 1.2 eV of the band edges, with BoltzTraP2's limit on the Fermi function's argument (fd._FD_XMAX) set to 60. For the second set, our script finds the mean squared velocity at each energy in bins of 0.005 meV, on up to eight randomly shifted k-meshes.", "BoltzTraP2 interpolated the bands from 189 k-points that symmetry leaves distinct, and misses further points near the edges by about 2 meV. The crystal's lattice planes lie up to 15.1 Å apart, so each k-point near a band edge was put on a line of 12 across the zone, at right angles to those planes. As a check, the sums were repeated with lines of half as many, and with a Fourier series that is smoother from one line to the next, each time with other random shifts. That changes the given tables of Seebeck coefficients and conductivities by 4% or less, with a coefficient's size taken as at least 86 μV/K and at most 500. Any that it changes by over 5%, or doesn't give, is null, as is an axis's coefficient wherever its conductivity is. So is any mass or power factor that rests on one, or itself changes by over 10%, or whose best doping isn't settled.", "The values without an axis are for grains of all orientations side by side. It can conduct under 5% as well along c as it does at best, so the coefficient there is of little use."]}, "run_times": {"this_property": ["r²SCAN+SOC single point with band energies, 3 runs (14 atoms, 32 k-points): from 9 s (bands at 10 k-points) to 29 s (bands at 79 k-points) on 16 vCPUs (AMD EPYC), summing to 54 s.", "r²SCAN+SOC single point with band energies (14 atoms, 32 k-points, bands at 116 k-points): 48 s on 16 vCPUs (Intel Xeon).", "BoltzTraP2, band interpolation and Boltzmann transport, 3 runs (14 atoms, 13 bands): from 22 s to 27 s (both of those: 189 irreducible k-points) on 4 vCPUs (Intel Xeon), summing to 73 s.", "Together these used 32 vCPU-minutes."]}}